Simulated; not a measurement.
{"formula": "C9H12N4O3", "space_group": "P-1", "property": "Bader charges", "method": {"name": "r²SCAN+rVV10, with Bader's analysis of the density", "program": "our DFT code", "known_error": "In our tests on over 100 crystals, our DFT code's and VASP's mean charges of an element differed by 0.01 e in the median, and by about 0.3 e at most, in perchlorates, where our DFT code's match a calculation with all the electrons."}, "notes": ["Sites are numbered by element in the order of the structure's list, and are given only where an element's atoms differ by 0.05 e or more.", "A Bader charge is not an oxidation state: in a salt it's usually smaller, and in an alloy it also counts how the atoms share the space.", "Our own script averages the atoms' charges, and gives any maximum of the density on a bond between two like atoms of a non-metal or metalloid to those atoms.", "The remaining notes are on the crystal's structure and ground state.", "In a crystal of molecules, the gap in r²SCAN+rVV10 was typically 35 to 45% narrower than by G₀W₀ in our tests."], "structure": {"cell": {"a": 6.962, "b": 7.342, "c": 9.767, "alpha": 84.6, "beta": 90.12, "gamma": 80.4}, "sites": [["C", "2i", 0.0761, 0.1239, 0.2568], ["C", "2i", 0.1272, 0.7948, 0.5784], ["C", "2i", 0.1685, 0.3725, 0.8337], ["C", "2i", 0.2089, 0.91, 0.6537], ["C", "2i", 0.2245, 0.245, 0.0418], ["C", "2i", 0.2301, 0.5015, 0.9077], ["C", "2i", 0.2514, 0.108, 0.1673], ["C", "2i", 0.3085, 0.908, 0.1307], ["C", "2i", 0.3744, 0.7735, 0.2573], ["H", "2i", 0.1053, 0.0478, 0.8317], ["H", "2i", 0.156, 0.2923, 0.4074], ["H", "2i", 0.1319, 0.3828, 0.7255], ["H", "2i", 0.1798, 0.7246, 0.4908], ["H", "2i", 0.1891, 0.8624, 0.0779], ["H", "2i", 0.2571, 0.6399, 0.8782], ["H", "2i", 0.3034, 0.4869, 0.1213], ["H", "2i", 0.3423, 0.9663, 0.6413], ["H", "2i", 0.3689, 0.1409, 0.2303], ["H", "2i", 0.3577, 0.4657, 0.4022], ["H", "2i", 0.4113, 0.3118, 0.5327], ["H", "2i", 0.4311, 0.8997, 0.0604], ["O", "2i", 0.3041, 0.3887, 0.4759], ["O", "2i", 0.3556, 0.606, 0.2525], ["O", "2i", 0.4439, 0.8376, 0.3572], ["N", "2i", 0.0488, 0.224, 0.3641], ["N", "2i", 0.0798, 0.9582, 0.7562], ["N", "2i", 0.1652, 0.2127, 0.9185], ["N", "2i", 0.2652, 0.4189, 0.039]], "relaxed_in": "r²SCAN+rVV10", "starting_structure": "a measured one from the Crystallography Open Database"}, "values": {"mean_charges_e": {"C": 0.63, "H": 0.3, "O": -1.29, "N": -1.36}, "charges_of_unlike_sites_e": {"C1": 1.11, "C2": 0.43, "C3": 0.44, "C4": 0.37, "C5": 1.07, "C6": 0.39, "C7": 0.1, "C8": -0.02, "C9": 1.75, "H1": 0.56, "H2": 0.58, "H3": 0.1, "H4": 0.16, "H5": 0.04, "H6": 0.09, "H7": 0.55, "H8": 0.17, "H9": 0.08, "H10": 0.63, "H11": 0.64, "H12": 0.04, "N1": -1.38, "N2": -1.38, "N3": -1.32, "N4": -1.37}, "mean_basin_volumes_Å3": {"C": 8.5, "H": 4.4, "O": 18.3, "N": 14.4}}, "ground_state": {"method": "r²SCAN+rVV10", "program": "our DFT code", "energy_above_hull_meV_per_atom": 155, "magnetic_order": "none"}, "run_times": {"this_property": ["Our DFT code, r²SCAN+rVV10 single point with Bader charges (56 atoms, 90 k-points): 28 s on 16 vCPUs (AMD EPYC)."]}}